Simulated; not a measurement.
{"formula": "Rb3La2InO6", "space_group": "C2/m", "property": "refractive index and optical absorption", "method": {"name": "r²SCAN by independent particles, moved to HSE06's gap, without excitons, local fields, phonons or spin–orbit coupling", "program": "dft", "known_error": "In our tests on 54 crystals with direct gaps over 1.2 eV, it missed the refractive index measured below the gap by 3% on average, while Abbe numbers were about a quarter too high, and absorption near the edge was often only half the measured."}, "notes": ["r²SCAN misplaces the f levels of La, so the transitions from or to them are unreliable.", "The remaining notes are on the crystal's structure and ground state.", "The gap in r²SCAN is typically 20 to 30% too narrow, by our tests."], "structure": {"cell": {"a": 6.235, "b": 10.798, "c": 6.85, "beta": 107.57}, "sites": [["Rb", "2a", 0, 0, 0], ["Rb", "4g", 0, 0.3376, 0], ["La", "4h", 0, 0.1669, 0.5], ["In", "2d", 0, 0.5, 0.5], ["O", "4i", 0.2474, 0, 0.6815], ["O", "8j", 0.2166, 0.3438, 0.6815]], "relaxed_in": "r²SCAN", "starting_structure": "a calculated one from the Alexandria database"}, "values": {"refractive_index_at_long_wavelengths": 1.87, "electronic_permittivity": 3.51, "refractive_index_at_589_nm": 1.91, "refractive_index_at_589_nm_by_polarisation": {"perpendicular to the ab plane": 1.85, "along a": 1.94, "along b": 1.94}, "birefringence_at_long_wavelengths": 0.08, "birefringence_at_589_nm": 0.088, "abbe_number": 33, "onset_of_direct_absorption_at_1_per_μm_eV": 4.58, "onset_above_band_gap_eV": 0.37, "onset_of_direct_absorption_at_10_per_μm_eV": 5.13, "direct_absorption_at_589_nm_per_μm": 0, "efficiency_of_an_ideal_solar_cell_0.5_μm_thick_by_direct_absorption_percent": 0.0}, "ground_state": {"method": "r²SCAN", "program": "dft", "energy_above_hull_meV_per_atom": 52, "magnetic_order": "none"}, "notes_on_the_results": {"notes": ["Every transition is moved up by 0.91 eV, which makes the least direct gap 4.22 eV, as in HSE06. That is also its band gap, to within 0.02 eV.", "The transition across r²SCAN's least direct gap, at Γ, is forbidden or nearly so: its Kane energy 2|p|²/m is under 0.01 eV. The first transition at that point whose mean Kane energy is 1 eV or more lies 0.33 eV higher.", "Direct absorption that is under 1 per μm, but can still matter in a thick piece, begins at the least direct gap of 4.22 eV.", "Some polarisation reaches 1 per μm at 4.56 eV, and at 4.68 eV all of them do, a spread of 0.12 eV. The first polarisation lies along a and the last perpendicular to the ab plane, 89° apart.", "Up to 11 eV, the mean ε₂, smoothed by 0.1 eV, has peaks of 2.1 at 5.7 eV, 4.3 at 7.6 eV and 4.3 at 9.2 eV.", "The onsets share the error of HSE06's gap. In our tests on crystals other than halides to which it gave 4 to 6 eV, HSE06 missed 14 measured band gaps by 0.4 eV on average, nearly always too narrow, and 28 edges of absorption by as much, either way."]}, "run_times": {"this_property": ["HSE06 single point with band energies (12 atoms, 3×3×3 k-mesh, bands at 7 k-points): 7 s on 16 vCPUs (AMD EPYC).", "r²SCAN single point with independent-particle optics (12 atoms, 84 k-points, 117 bands, k·p interpolation between the k-points): 95 s on 4 vCPUs (Intel Xeon).", "r²SCAN single point with independent-particle optics (12 atoms, 84 k-points, 1 k-point for the optics, 46 empty bands): 28 s on 4 vCPUs (Intel Xeon).", "Together these used 10 vCPU-minutes."]}}